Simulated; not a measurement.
{"formula": "SrCu2O3", "space_group": "Cmmm", "property": "lattice thermal conductivity", "of": {"temperature_K": 600}, "method": {"name": "the phonons' Boltzmann equation with three-phonon, four-phonon and isotope scattering but none by spins, and wave-like tunnelling between branches, on forces from r²SCAN", "program": "The DFT code, phono3py 4.13 and FourPhonon 1.3, with our own scripts for the force constants", "known_error": "In our test of r²SCAN near 300 K on 7 crystals with such strongly damped phonons, it was typically a factor of 1.4 from the measured value, and mostly too low. None of those was a metal or a magnet, or held hydrogen."}, "notes": ["The conductivity is a mean over directions, for the perfect lattice as it is at 0 K, whether or not that survives to this temperature.", "The force constants were fitted to the forces in 40 randomly displaced supercells, with Born charges found by perturbation theory with PBEsol+U, on the crystal as relaxed in that, with a U of 7 eV on Cu.", "The strongest bonds set the cubic forces' share, which says little of a loosely held atom.", "The carriers' medians are weighted by the heat that each mode carries, and that of the free path needn't be the product of the other two. These medians follow whichever modes still carry the heat, so more scattering can raise them.", "The carriers' speed along a direction is only its part that way, and the figures that name no direction are of the mean.", "Branches are counted from the lowest at each wavevector.", "The phonons' mesh has 1,950 wavevectors, and a listed mode's share of the heat is that of all its equivalent wavevectors together. The modes nearest Γ also stand for the longer waves that the mesh misses, so their shares, and those of the lowest frequencies, depend on the mesh.", "Tunnelling between branches is in the conductivity, and is left out of the shares of the heat and of the medians.", "The grains' walls are taken to scatter every phonon. The values by axis within one grain have the bulk crystal's tunnelling.", "An element's sites are numbered in the order in which the structure lists them.", "The heat capacity and the diffusivity too are the vibrations' alone.", "Wavevectors q are in the reciprocal axes of the conventional cell. After ≡ comes the shortest equivalent one.", "The remaining notes are on the crystal's structure and ground state.", "The measured crystal that matches it was made under high pressure, and may be only metastable at normal pressure.", "r²SCAN can choose the wrong magnetic order, or give one to a crystal that really has none."], "caution": "Some of these results are doubtful; see the notes after them.", "values": {"conductivity_W_per_m_K": 4.0, "conductivity_by_axis_W_per_m_K": {"a": 5.9, "b": 4.2, "c": 2.0}, "isotopically_pure_conductivity_W_per_m_K": 4.0, "conductivity_in_100_nm_grains_W_per_m_K": 3.2, "conductivity_by_axis_within_one_100_nm_grain_W_per_m_K": {"a": 4.9, "b": 3.2, "c": 1.7}, "frequency_below_which_heat_is_carried_in_100_nm_grains_cm-1": {"50%": 98, "90%": 275}, "percent_of_heat_by_the_lowest_three_branches_in_100_nm_grains": 61, "lattice_thermal_diffusivity_mm2_per_s": 1.3, "isochoric_heat_capacity_MJ_per_m3_K": 2.99, "heat_carriers": {"median_free_path_nm": 7.9, "median_speed_km_per_s": 3.2, "median_lifetime_ps": 2.7, "percent_of_heat_capacity_that_carries_half_the_heat": 1.6}, "heat_carriers_along_the_best_direction": {"median_speed_km_per_s": 2.8, "median_lifetime_ps": 2.0, "percent_of_heat_capacity_that_carries_half_the_heat": 1.8}, "heat_carriers_along_the_worst_direction": {"median_speed_km_per_s": 1.9, "median_lifetime_ps": 3.0, "percent_of_heat_capacity_that_carries_half_the_heat": 0.74}, "frequency_below_which_heat_is_carried_cm-1": {"50%": 78, "90%": 256}, "percent_of_heat_by_frequency_cm-1": {"0 to 50": 30, "50 to 100": 31, "100 to 150": 13, "150 to 200": 8, "200 to 250": 7, "250 to 300": 5, "300 to 350": 1, "350 to 400": 0, "400 to 450": 1, "over 450": 4}, "percent_of_heat_by_branch": {"1": 19, "2": 28, "3": 22, "4": 4, "5": 2, "6": 3, "7 to 18": 22}, "modes_that_carry_the_most_heat": [{"branch": 2, "at": "q = (0, 1/5, 0)", "equivalent_wavevectors": 2, "frequency_cm-1": 25, "speed_km_per_s": 4.3, "lifetime_ps": 110, "percent_of_heat": 5.0}, {"branch": 2, "at": "q = (1/13, 0, 0)", "equivalent_wavevectors": 2, "frequency_cm-1": 28, "speed_km_per_s": 4.3, "lifetime_ps": 77, "percent_of_heat": 4.1}, {"branch": 2, "at": "q = (1/13, 0, 1/15)", "equivalent_wavevectors": 4, "frequency_cm-1": 30, "speed_km_per_s": 4.0, "lifetime_ps": 32, "percent_of_heat": 2.5}, {"branch": 3, "at": "q = (1/13, 1/5, 1/15)", "equivalent_wavevectors": 8, "frequency_cm-1": 67, "speed_km_per_s": 6.9, "lifetime_ps": 5.9, "percent_of_heat": 2.4}, {"branch": 3, "at": "q = (1/13, 1/5, 0)", "equivalent_wavevectors": 4, "frequency_cm-1": 66, "speed_km_per_s": 7.2, "lifetime_ps": 8.6, "percent_of_heat": 2.1}, {"branch": 3, "at": "q = (0, 1/5, 1/15)", "equivalent_wavevectors": 4, "frequency_cm-1": 45, "speed_km_per_s": 6.6, "lifetime_ps": 8.4, "percent_of_heat": 1.7}, {"branch": 2, "at": "q = (0, 1/5, 1/15)", "equivalent_wavevectors": 4, "frequency_cm-1": 29, "speed_km_per_s": 3.9, "lifetime_ps": 21, "percent_of_heat": 1.4}, {"branch": 3, "at": "q = (0, 1/5, 0)", "equivalent_wavevectors": 2, "frequency_cm-1": 43, "speed_km_per_s": 7.3, "lifetime_ps": 10, "percent_of_heat": 1.4}], "heat_capacity_weighted_anharmonic_linewidth_percent_of_frequency": 5.4, "cubic_forces_at_classical_thermal_displacements_percent_of_harmonic": 28, "four_phonon_percent_of_heat_carrying_phonons_scattering": 12, "tunnelling_percent_of_conductivity": 10}, "structure": {"cell": {"a": 3.919, "b": 11.526, "c": 3.505}, "sites": [["Sr", "2a", 0, 0, 0], ["Cu", "4j", 0, 0.3347, 0.5], ["O", "2c", 0.5, 0, 0.5], ["O", "4j", 0, 0.1703, 0.5]], "relaxed_in": "r²SCAN", "starting_structure": "a calculated one from the Materials Project"}, "ground_state": {"method": "r²SCAN", "program": "dft", "energy_above_hull_meV_per_atom": 8, "magnetic_order": "antiferromagnetic"}, "notes_on_the_results": {"notes": ["The forces are those of the antiferromagnetic state that was calculated, at 0 K. Its spins then have less symmetry than the crystal, so the fit averages the force constants over their domains, and misses the harmonic forces by 2.3%. Heat that the spins carry is left out, and so is their scattering of phonons. That scattering would lower the lattice's part, above all where the spins are disordered. In our test at 300 K, MnF₂, MnO and MnTe, and NiO and Fe₂O₃ with a U, came out at 0.7 to 1.4 times their measured conductivities, but Cr₂O₃ at 3.4 times.", "The conductivity would be 14% higher without four-phonon scattering, and 1% lower in the relaxation-time approximation.", "Our own correction for the longest sound waves, which phono3py's mesh samples poorly, gives 10% of the conductivity.", "Tunnelling isn't calculated again for the mean values without four-phonon scattering, with one isotope of each element and in grains, but is held at 0.39 W/(m K).", "By the fitted force constants, the lowest optical mode at Γ is 125 cm⁻¹, moving the atoms mostly along c, with 40% of its kinetic energy on Sr, 38% on O (20% on O1 and 17% on O2) and 23% on Cu; and the lowest mode of the waves that double the cell, at the zone-boundary point q = (1, 0, 0) ≡ (0, 1, 0), is 34 cm⁻¹, moving the atoms mostly along c, with 43% of its kinetic energy on Sr, 34% on Cu and 23% on O (17% on O1). Under 40 cm⁻¹ the fit can be off by tens of cm⁻¹, and can hide a weak instability.", "At 600 K its phonons are strongly damped. Heat then also shifts their frequencies, which is left out, and can change the value by a third or more.", "A separate calculation of its harmonic spectrum, by frozen waves, found no imaginary mode at its own wavevectors.", "The remaining notes are on the crystal's structure and ground state.", "The crystal's relaxation began in space group Pmmn with 12 atoms in the primitive cell, and ended within 0.03 Å of the higher symmetry of space group Cmmm.", "Without a U, the gap in r²SCAN of a compound with moments on an open d shell can be several times too narrow."]}, "run_times": {"this_property": ["Drawing of randomly displaced supercells: 2 s on 4 vCPUs (AMD EPYC).", "r²SCAN single point, 44 runs (spin-polarised): from 39 s (72 atoms, 12 k-points) to 1.9 min (96 atoms, 12 k-points) on 16 vCPUs (AMD EPYC), summing to 52 min.", "PBEsol+U single point, 4 runs (24 atoms, spin-polarised): from 10 s (16 k-points, light settings) to 16 s (30 k-points) on 4 vCPUs (AMD EPYC), summing to 50 s.", "PBEsol+U search for the lowest filling of the orbitals, 2 runs (24 atoms, spin-polarised, light settings): 9 s (12 k-points) and 17 s (8 k-points) on 4 vCPUs (AMD EPYC).", "PBEsol+U relaxation, 2 runs (24 atoms, spin-polarised): 19 s (112 k-points, 2 steps) and 21 s (30 k-points, 7 steps) on 16 vCPUs (AMD EPYC).", "PBEsol+U single point with band energies, 5 runs (24 atoms, 112 k-points, spin-polarised): from 16 s (bands at 27 k-points) to 34 s (bands at 84 k-points) on 16 vCPUs (AMD EPYC), summing to 2.3 min.", "PBEsol+U DFPT permittivity and Born charges with their ground state (24 atoms, 72 k-points, 480-point k-mesh for the field's response in a reduced basis, spin-polarised): 16 min on 32 vCPUs (Intel Xeon).", "phono3py and FourPhonon, phonon Boltzmann transport with three-phonon scattering and randomly sampled four-phonon processes, after a fit of force constants to given forces (6 atoms, 1,950 three-phonon q-points): 3.8 min on 16 vCPUs (AMD EPYC).", "Together these used 24 vCPU-hours."]}}